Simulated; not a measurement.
{"formula": "Ba2SrF6", "space_group": "Immm", "property": "quasiparticle band gap", "method": {"name": "G₀W₀ from r²SCAN, without phonons or spin–orbit coupling, but for the values that name the coupling", "program": "dft", "known_error": "In our tests on 11 crystals to which it gave over 7 eV, G₀W₀ from r²SCAN missed the measured band gap by 0.45 eV on average and by up to 0.9, and was too wide in all five oxides and too narrow in three of four fluorides."}, "notes": ["For the gap with spin–orbit coupling, each band edge is moved as the coupling moves it in r²SCAN.", "Excitons absorb light below this gap: in our calculations on halides by 0.1 eV in a network with a narrow gap, as in PbI₂, and by 0.5 to 2.3 eV where the gap is wide or the complexes are separate, as in NaCl, LiF and Cs₂TiBr₆.", "The DFT code gives the quasiparticle levels, and our own scripts extrapolate them in plane waves and k-points and interpolate them onto a denser mesh of k-points.", "Coordinates of k are in the reciprocal axes of the conventional cell."], "caution": "Some of these results are doubtful; see the notes after them.", "structure": {"cell": {"a": 4.285, "b": 6.078, "c": 12.823}, "sites": [["Ba", "4i", 0, 0, 0.3352], ["Sr", "2a", 0, 0, 0], ["F", "4h", 0, 0.2662, 0.5], ["F", "8l", 0, 0.2416, 0.1601]], "relaxed_in": "r²SCAN", "starting_structure": "a calculated one from the Alexandria database"}, "values": {"band_gap_eV": 10.55, "gap_type": "indirect, but nearly direct", "valence_top_at": "near k = (0.54, 0, 0)", "conduction_bottom_at": "Γ", "least_direct_gap_eV": 10.58, "least_direct_gap_at": "Γ", "numerical_error_eV": 0.15, "quasiparticle_weight_at_valence_top": 0.8, "quasiparticle_weight_at_conduction_bottom": 0.89, "gap_between_the_same_states_in_r²SCAN_eV": 7.37, "gap_between_the_same_states_with_bare_exchange_eV": 18.1, "band_gap_with_spin_orbit_eV": 10.54, "least_direct_gap_with_spin_orbit_eV": 10.57}, "ground_state": {"method": "r²SCAN", "program": "dft", "energy_above_hull_meV_per_atom": 12, "band_gap_eV": 7.37, "magnetic_order": "none"}, "notes_on_the_results": {"notes": ["Other k-points, in another valley or along a flat band, lie so near an edge in energy that whether the gap is direct is too close to tell. Taken at face value, the valence band is 0.02 eV lower at the zone-boundary point k = (0.5, 0, 0.5) than at a point near k = (0.54, 0, 0).", "On 48 k-points, with the screening and the empty bands cut off at 100 eV, G₀W₀'s gap is an unconverged 9.80 eV. Extrapolating the mesh, from 16 and 48 points, changes that by 0.00 eV. Extrapolating the basis, by runs with harder PAW files and cutoffs of up to 260 eV on a coarser mesh, and by a remainder that is fitted to higher cutoffs in small cells, changes it by +0.76 eV. An edge lies between the mesh's points, where the correction is interpolated. The numerical error is about ±0.15 eV, mostly from the basis.", "Leaving out phonons usually makes so wide a gap wider than the real one, but G₀W₀ itself can fall short here, and the two errors then partly cancel: against measured gaps with the phonons' narrowing removed, G₀W₀ from r²SCAN was 0.3 eV too narrow in MgO and 0.9 in LiF.", "Spin–orbit coupling changes r²SCAN's gap by under 0.02 eV."]}, "run_times": {"this_property": ["G₀W₀@r²SCAN quasiparticle energies with their ground state, 5 runs (9 atoms): from 12 s (8 k-points, 415 bands, 100 eV screening cutoff) to 63 s (8 k-points, 840 bands, 165 eV screening cutoff) on 4 vCPUs (Intel Xeon), summing to 2.8 min.", "G₀W₀@r²SCAN quasiparticle energies with their ground state (9 atoms, 8 k-points, 1,626 bands, 260 eV screening cutoff): 32 s on 16 vCPUs (Intel Xeon).", "r²SCAN single point with band energies, 2 runs (9 atoms, 72 k-points): 6 s (bands at 2 k-points) and 7 s (bands at 10 k-points) on 4 vCPUs (Intel Xeon).", "r²SCAN+SOC single point with band energies (9 atoms, 72 k-points, with a search for the band edges over many further k-points): 18 s on 16 vCPUs (Intel Xeon).", "Together these used 25 vCPU-minutes."]}}